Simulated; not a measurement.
{"formula": "K2YbMgBi2", "space_group": "P-4m2", "property": "phonon spectrum", "method": {"name": "harmonic phonons by finite displacements in r²SCAN+rVV10", "program": "The DFT code for the forces and phonopy 4.13 for the interpolation, with our own scripts for the force constants and sums", "known_error": "In our tests of r²SCAN on insulators without moments, the highest optical frequency at Γ, without any longitudinal shift, was typically 1.3% from the measured one (91 crystals) and the entropy at 298 K 1.2% (62), with nine in ten within about 6 and 4%, but one soft polar mode was 30% too low."}, "notes": ["The force constants are from frozen waves at 6 distinct wavevectors, on a superlattice that is at least 10 Å across. The softest waves were calculated again with more k-points.", "The band gap in r²SCAN+rVV10 is too small for Born charges, so the LO–TO splitting is left out near Γ, and the top of each band of modes may be too low. So may the highest frequency, and any gap between the bands may be too wide or not be real.", "The sums over the modes are given whether or not the crystal survives to each temperature, and leave out anharmonicity and thermal expansion.", "An instability between the calculated wavevectors could be missed, as could a weak one to a uniform strain.", "The Debye temperature is that of a Debye spectrum with the same mean frequency, and can lie far from the usual one, which rests on the sound waves.", "The dispersion's lines are in the reciprocal axes of the conventional cell, and run from Γ up to the wave that doubles the primitive cell. A point with * is interpolated, which is least sure for the lowest branches, and can make a real mode imaginary. Without the LO–TO splitting, its longitudinal modes may be too low at ζ = 0, and any interpolated point is less sure.", "The vibrations are calculated without spin–orbit coupling, which can shift them with such heavy atoms.", "The remaining notes are on the crystal's structure and ground state.", "r²SCAN binds trivalent Yb too weakly, by about 0.6 eV for each Yb atom beyond its usual error, and divalent YbCl₂ by 0.4, in our tests against measurement.", "r²SCAN puts ytterbium's filled 4f states too high, so the real gap may be much wider than r²SCAN's.", "The ground state's two gaps alone don't show whether spin–orbit coupling has inverted the bands.", "With spin–orbit coupling a gap in r²SCAN+rVV10 is usually too narrow, unless the bands are inverted, so it needn't be nearer the real one than the gap without."], "caution": "Some of these results are doubtful; see the notes after them.", "structure": {"cell": {"a": 5.054, "c": 8.433}, "sites": [["K", "2g", 0, 0.5, 0.3568], ["Yb", "1a", 0, 0, 0], ["Mg", "1b", 0.5, 0.5, 0], ["Bi", "2g", 0, 0.5, 0.789]], "relaxed_in": "r²SCAN+rVV10", "starting_structure": "a calculated one from the Open Quantum Materials Database"}, "values": {"has_imaginary_modes": false, "highest_frequency_cm-1": 205, "optical_frequencies_at_gamma_cm-1": [56, 56, 79, 79, 80, 92, 92, 99, 102, 113, 117, 117, 183, 183, 194], "frequencies_at_zone_boundary_cm-1": {"Z": [17, 17, 38, 54, 54, 69, 77, 77, 95, 95, 97, 114, 116, 116, 118, 183, 183, 195], "R": [38, 42, 48, 49, 67, 76, 81, 81, 84, 87, 103, 111, 116, 118, 120, 179, 185, 204], "X": [43, 46, 48, 49, 66, 81, 82, 84, 85, 88, 96, 102, 116, 116, 121, 180, 185, 201], "M": [47, 50, 53, 53, 65, 73, 73, 85, 93, 93, 104, 107, 107, 108, 117, 155, 205, 205], "A": [47, 47, 48, 54, 58, 74, 84, 94, 95, 96, 96, 97, 108, 108, 122, 155, 204, 204]}, "dispersion_cm-1": {"(ζ, 0, 0)": {"ζ = 0": [0, 0, 0, 56, 56, 79, 79, 80, 92, 92, 99, 102, 113, 117, 117, 183, 183, 194], "ζ = 1/8*": [13, 15, 22, 56, 58, 77, 79, 81, 90, 91, 99, 104, 113, 117, 117, 184, 186, 192], "ζ = 1/4*": [25, 29, 40, 55, 63, 77, 80, 82, 88, 89, 98, 106, 115, 116, 118, 184, 187, 192], "ζ = 3/8*": [37, 40, 47, 53, 65, 81, 81, 84, 86, 86, 96, 104, 116, 116, 120, 182, 185, 198], "ζ = 1/2": [43, 46, 48, 49, 66, 81, 82, 84, 85, 88, 96, 102, 116, 116, 121, 180, 185, 201]}, "(ζ, ζ, 0)": {"ζ = 0": [0, 0, 0, 56, 56, 79, 79, 80, 92, 92, 99, 102, 113, 117, 117, 183, 183, 194], "ζ = 1/8*": [17, 20, 31, 58, 58, 77, 78, 83, 87, 93, 99, 104, 112, 117, 117, 185, 187, 190], "ζ = 1/4*": [33, 36, 50, 59, 62, 74, 80, 81, 88, 96, 98, 103, 110, 116, 119, 178, 192, 195], "ζ = 3/8*": [44, 46, 54, 55, 64, 73, 77, 83, 94, 96, 100, 105, 106, 113, 119, 162, 201, 202], "ζ = 1/2": [47, 50, 53, 53, 65, 73, 73, 85, 93, 93, 104, 107, 107, 108, 117, 155, 205, 205]}, "(0, 0, ζ)": {"ζ = 0": [0, 0, 0, 56, 56, 79, 79, 80, 92, 92, 99, 102, 113, 117, 117, 183, 183, 194], "ζ = 1/8*": [6, 6, 13, 56, 56, 79, 79, 79, 92, 92, 98, 105, 113, 117, 117, 183, 183, 194], "ζ = 1/4*": [11, 11, 25, 55, 55, 75, 78, 78, 93, 93, 98, 109, 115, 116, 116, 183, 183, 195], "ζ = 3/8*": [15, 15, 35, 54, 54, 71, 77, 77, 94, 94, 97, 113, 116, 116, 116, 183, 183, 195], "ζ = 1/2": [17, 17, 38, 54, 54, 69, 77, 77, 95, 95, 97, 114, 116, 116, 118, 183, 183, 195]}}, "density_of_states": {"bin_width_cm-1": 20, "percent_of_modes": [1, 7, 15, 15, 20, 22, 3, 0, 3, 10, 3]}, "mean_frequency_cm-1": 98, "mean_frequency_by_element_cm-1": {"K": 94, "Yb": 86, "Mg": 181, "Bi": 68}, "debye_temperature_of_the_mean_frequency_K": 189, "widest_gap_cm-1": 33, "branch_groups": [{"branches": 15, "range_cm-1": [0, 122], "kinetic_energy_percent": {"K": 40, "Bi": 39, "Yb": 20}}, {"branches": 3, "range_cm-1": [155, 205], "kinetic_energy_percent": {"Mg": 93}}], "zero_point_energy_meV_per_atom": 18.3, "vibrational_free_energy_meV_per_atom": {"50 K": 17, "100 K": 8, "200 K": -23, "298 K": -66, "600 K": -243, "1000 K": -538}, "vibrational_entropy_J_per_K_mol_atoms": {"50 K": 9.4, "100 K": 21.7, "200 K": 37.3, "298 K": 46.9, "600 K": 64.2, "1000 K": 76.9}, "isochoric_heat_capacity_J_per_K_mol_atoms": {"50 K": 14.0, "100 K": 20.8, "200 K": 23.7, "298 K": 24.4, "600 K": 24.8, "1000 K": 24.9}, "isochoric_specific_heat_at_298_K_J_per_g_K": 0.211, "mean_on_site_force_constant_N_per_m": {"K": 21, "Yb": 88, "Mg": 48, "Bi": 68}, "rms_displacement_along_one_axis_at_298_K_Å": {"K": 0.166, "Yb": 0.118, "Mg": 0.13, "Bi": 0.122}, "rms_displacement_along_one_axis_at_0_K_Å": {"K": 0.07, "Yb": 0.038, "Mg": 0.065, "Bi": 0.038}, "rms_displacement_by_axis_at_298_K_Å": {"K": {"c": 0.153, "perpendicular to c": 0.173}, "Yb": {"c": 0.125, "perpendicular to c": 0.114}, "Mg": {"c": 0.144, "perpendicular to c": 0.123}, "Bi": {"c": 0.124, "perpendicular to c": 0.121}}}, "ground_state": {"method": "r²SCAN+rVV10", "program": "dft", "energy_above_hull_meV_per_atom": 0, "magnetic_order": "none"}, "notes_on_the_results": {"notes": ["With so small a gap the electrons are smeared by 0.15 eV, as a metal's are, which can put some of them across it.", "The zone's boundary is listed only where a wave doubles the cell. The softest mode there has 64% of its kinetic energy on Bi and 27% on Yb, and moves the atoms mostly perpendicular to c."]}, "run_times": {"this_property": ["r²SCAN+rVV10 single point (6 atoms, 512 k-points): 44 s on 4 vCPUs (Intel Xeon).", "r²SCAN+rVV10 single point, 35 runs: from 14 s (6 atoms, 512 k-points) to 2.8 min (12 atoms, 600 k-points) on 16 vCPUs, summing to 28 min.", "phonopy, phonon spectrum and thermal properties from given force constants (6 atoms): 1 s on 4 vCPUs (AMD EPYC).", "phonopy, phonon density of states from given force constants (6 atoms): 1 s on 4 vCPUs (AMD EPYC).", "phonopy, phonon dispersion from given force constants (6 atoms): 1 s on 4 vCPUs (AMD EPYC).", "Together these used 7.4 vCPU-hours."]}}